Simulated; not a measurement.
{"formula": "CsNaMn2Br6", "space_group": "C2/c", "property": "electric field gradients and quadrupole couplings", "method": {"name": "r²SCAN+U+rVV10 (U = 1.7 eV on Mn)", "program": "dft", "known_error": "In our tests on 74 crystals, none a known magnet or with a U, 83 quadrupole couplings lay typically 10% from the measured ones, but small ones can be far off, and in four salts with nearly degenerate d orbitals Fe's Mössbauer splittings were mostly 1.6 to 3 times too large."}, "notes": ["The gradients are for atoms at rest. Vzz is the tensor's principal value of largest size. A coupling is the size of eQVzz/h, for the isotope's tabulated quadrupole moment Q (Stone, IAEA, INDC(NDS)-0833, 2021). A site's number counts its element's sites in the structure's order.", "The gradients are those of the magnetic state, whose order, uneven filling of the orbitals or slight distortion can give a site a gradient or an asymmetry that the structure's symmetry forbids. Where it makes a site's atoms differ, the largest is given. An NQR line leaves out the hyperfine field of that order, which would split it.", "The remaining notes are on the crystal's structure and ground state.", "In our tests on five chlorides and bromides, the gap in r²SCAN with a U was up to 1.5 eV too narrow.", "r²SCAN+U+rVV10 can choose the wrong magnetic order, or give one to a crystal that really has none."], "caution": "Some of these results are doubtful; see the notes after them.", "values": {"sites": {"Cs": {"Vzz_1e21_V_per_m2": 3.79, "asymmetry": 0.63, "isotope": "133Cs", "quadrupole_coupling_size_MHz": 0.314, "highest_NQR_line_MHz": 0.065}, "Na": {"Vzz_1e21_V_per_m2": 0.23, "asymmetry": 0.84, "isotope": "23Na", "quadrupole_coupling_size_MHz": 0.567, "highest_NQR_line_MHz": 0.315}, "Mn": {"Vzz_1e21_V_per_m2": 3.37, "asymmetry": 0.9, "isotope": "55Mn", "quadrupole_coupling_size_MHz": 26.9, "highest_NQR_line_MHz": 7.22}, "Br1": {"Vzz_1e21_V_per_m2": 15.5, "asymmetry": 0.27, "Vzz_axis": "towards a neighbouring Mn", "isotope": "79Br", "quadrupole_coupling_size_MHz": 116, "highest_NQR_line_MHz": 58.5}, "Br2": {"Vzz_1e21_V_per_m2": 17.0, "asymmetry": 0.66, "Vzz_axis": "at 29° to its shortest bond (to Mn)", "isotope": "79Br", "quadrupole_coupling_size_MHz": 127, "highest_NQR_line_MHz": 68.0}, "Br3": {"Vzz_1e21_V_per_m2": 16.1, "asymmetry": 0.16, "Vzz_axis": "towards a neighbouring Mn", "isotope": "79Br", "quadrupole_coupling_size_MHz": 120, "highest_NQR_line_MHz": 60.2}}}, "structure": {"cell": {"a": 14.356, "b": 12.91, "c": 7.641, "beta": 106.28}, "sites": [["Cs", "4e", 0, 0.1919, 0.25], ["Na", "4e", 0, 0.5978, 0.25], ["Mn", "8f", 0.2167, 0.0959, 0.7721], ["Br", "8f", 0.1054, 0.423, 0.1357], ["Br", "8f", 0.1339, 0.0284, 0.0073], ["Br", "8f", 0.1592, 0.2744, 0.6858]], "relaxed_in": "r²SCAN+U+rVV10 (U = 1.7 eV on Mn)", "starting_structure": "a calculated one from the Alexandria database"}, "ground_state": {"method": "r²SCAN+U+rVV10", "program": "dft", "energy_above_hull_meV_per_atom": 74, "magnetic_order": "antiferromagnetic"}, "notes_on_the_results": {"notes": ["By Löwdin's projections, Br1's p orbital along the axis of Vzz holds 1.80 electrons, and the two across it 1.91 each on average; Br2's p orbital along the axis of Vzz holds 1.79 electrons, and the two across it 1.88 each on average; Br3's p orbital along the axis of Vzz holds 1.79 electrons, and the two across it 1.91 each on average. These counts move charge from anions to cations, so they compare only between sites with like neighbours, and to about 0.03 electron. In our tests an imbalance of under 0.2 electron followed the gradient poorly.", "Where the asymmetry is near 1, Vzz's sign and axis say little."]}, "run_times": {"this_property": ["r²SCAN+U+rVV10 single point with electric field gradients (20 atoms, 60 k-points, spin-polarised): 2.2 min on 16 vCPUs (Intel Xeon).", "r²SCAN+U+rVV10 single point (20 atoms, 60 k-points, spin-polarised): 1.9 min on 16 vCPUs (Intel Xeon).", "Together these used 64 vCPU-minutes."]}}